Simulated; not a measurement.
{"formula": "Zr2TiRh3", "space_group": "Immm", "property": "relaxed structure and formation energy", "method": {"name": "r²SCAN", "program": "dft", "known_error": "On alloys and other crystals with few anions or none in our tests, it missed measured formation enthalpies by 0.05 eV per atom and volumes by 1.5% on average. Its competing phases and elements may have used any of our builds. Put on one zero, their energies agreed within 0.13 meV per atom in nine of ten, but about one magnetic run in fifty ended in another state."}, "notes": ["A learned potential took the relaxation's first steps, and DFT finished it. No distortion of lower symmetry was looked for, except any that an order of spins or orbitals brings, so the crystal may be unstable against one.", "The hull is built from a list of measured and predicted phases of these elements, in the same method. Most of those were relaxed by a learned potential and then loosely by DFT, which in a few left the potential's cell as it was.", "In our tests the cohesive energies of 22 transition metals missed by 0.4 eV per atom on average, and a compound carries its elements' errors in proportion.", "The states at the Fermi level are averaged over about 0.1 eV.", "A label such as Rh1 counts that element's sites, in the structure's order.", "The formation energy is relative to ω-Zr (lower in r²SCAN than its usual form), ω-Ti (lower in r²SCAN than its usual form) and fcc Rh.", "Our list of phases has no other structure of this formula, so none was compared."], "structure": {"cell": {"a": 3.178, "b": 4.346, "c": 14.75}, "sites": [["Zr", "4i", 0, 0, 0.3271], ["Ti", "2b", 0, 0.5, 0.5], ["Rh", "2d", 0.5, 0, 0.5], ["Rh", "4i", 0, 0, 0.1385]], "relaxed_in": "r²SCAN", "before_relaxation": {"source": "a calculated one from the Alexandria database", "space_group": "Immm", "cell": {"a": 3.217, "b": 4.361, "c": 14.8}, "sites": [["Zr", "4i", 0, 0, 0.3267], ["Ti", "2b", 0, 0.5, 0.5], ["Rh", "2d", 0.5, 0, 0.5], ["Rh", "4i", 0, 0, 0.1386]]}}, "values": {"formation_energy_eV_per_atom": -0.881, "energy_above_hull_meV_per_atom": 0, "cohesive_energy_eV_per_atom": 6.28, "band_gap_eV": 0.0, "states_at_fermi_level_per_eV_per_atom": 0.39, "unenhanced_sommerfeld_coefficient_mJ_per_K2_per_mol_of_atoms": 0.93, "density_g_per_cm3": 8.79, "volume_Å3_per_atom": 16.98, "magnetic_order": "none", "dimensions_of_bonding": 3, "is_polar": false, "nearest_neighbours_Å": {"Ti–Rh": 2.59, "Zr–Rh": 2.74}, "neighbours": {"Zr": "7 Rh (4 at 2.74, 1 at 2.78 and 2 at 3.00 Å), 6 Zr (2 at 3.18 and 4 at 3.52 Å) and 2 Ti at 3.35 Å", "Ti": "8 Rh (4 at 2.59 and 4 at 2.69 Å), 2 Ti at 3.18 Å and 4 Zr at 3.35 Å", "Rh1": "4 Ti at 2.69 Å, 6 Rh (4 at 2.98 and 2 at 3.18 Å) and 4 Zr at 3.00 Å", "Rh2": "2 Ti at 2.59 Å, 5 Zr (4 at 2.74 and 1 at 2.78 Å) and 4 Rh (2 at 2.98 and 2 at 3.18 Å)"}, "lowest_mixture_of_other_formulas": [{"formula": "ZrTiRh2", "space_group": "Cmcm", "share_of_atoms": 0.5, "formation_energy_eV_per_atom": -0.874, "structure_is_by_analogy": true}, {"formula": "Zr5TiRh6", "space_group": "C2/m", "share_of_atoms": 0.5, "formation_energy_eV_per_atom": -0.878, "structure_is_by_analogy": true}], "energy_above_that_mixture_meV_per_atom": -5}, "notes_on_the_results": {"notes": ["The relaxed crystal is itself among the listed phases, one from Alexandria.", "No lower state came from starting with parallel or opposed spins."]}, "run_times": {"relaxation_and_ground_state": ["The learned potential PET-MAD, first guess at the structure, which DFT may not use (6 atoms): 13 s on 4 vCPUs (AMD EPYC).", "r²SCAN single point, 12 runs: from 5 s (6 atoms, 96 k-points, spin-polarised) to 52 s (12 atoms, 240 k-points, spin-polarised, light settings) on 4 vCPUs, summing to 3.6 min.", "r²SCAN relaxation (6 atoms, 400 k-points, 7 steps): 26 s on 4 vCPUs (Intel Xeon Platinum 8259CL).", "r²SCAN relaxation (6 atoms, 972 k-points, 6 steps): 8 s on 16 vCPUs (AMD EPYC).", "r²SCAN single point with band energies (6 atoms, 480 k-points, bands at 370 k-points): 19 s on 4 vCPUs (AMD EPYC 9R45).", "Together these used 20 vCPU-minutes."]}}